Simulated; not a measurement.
{"formula": "Ga2O3", "space_group": "C2/m", "property": "point defect", "of": {"defect": "interstitial Pt"}, "method": {"name": "HSE06 supercell at one k-point, with the atoms relaxed from where r²SCAN left them after a search in PBEsol, and corrected for its size", "program": "VASP 6.6.1, with our DFT code for the band gap and the permittivities, and pydefect 0.10.1 for the correction", "known_error": "Twelve levels of V to Ni in five semiconductors, none an oxide or halide, lay 0.2 eV too near the valence band on average and up to 0.75; those tests had no relaxation in the hybrid and no 4d or 5d guest. This method failed a later check on impurities of many sorts, though it would have passed without the cases in Ge. It missed 11 of 52 measured levels, and we allowed at most a fifth. With each missed one put at a band edge, it was off by 17% of the gap on average, and a guess of mid-gap by 24%. That leaves out 54 more, which it hadn't settled or hadn't been run for. Of the 33 in hosts other than Ge it missed 2, and was off by 9%, against that guess's 24%."}, "notes": ["Charges from +5 to 0 were calculated, in a supercell of 80 atoms whose images lie 9.5 Å apart. There, at one mean-value k-point, away from Γ, VASP relaxed 40 defect structures with PBEsol, and then, with r²SCAN, the best at each charge that the defect held. A relaxation stops, often at its first step in the second functional, once it is predicted to gain under 4 meV more in the first or 8 meV in the second, and that gain is counted. One that runs out of steps may have up to 50 meV left. The size correction (after Kumagai and Oba) uses a static permittivity of 10.0 to 12.4 by axis.", "Each charge's spin was chosen at a k-point that splits degenerate levels, and in PBEsol unless another came close there, so a higher one may be the true one. Only its likeliest places were calculated, so a lower one may have been missed. Only the nearest neighbours are listed, so longer bonds may be left out.", "Spin–orbit coupling is left out, though it is strong in the 5d shell of Pt, so any level or spin that involves that shell is less sure.", "The remaining notes are on the crystal's structure and ground state.", "The gap in r²SCAN is typically 20 to 30% too narrow, by our tests."], "caution": "Some of these results are doubtful; see the notes after them.", "values": {"stable_charges": null, "transition_levels": null}, "structure": {"cell": {"a": 12.255, "b": 3.039, "c": 5.808, "beta": 103.81}, "sites": [["Ga", "4i", 0.0905, 0, 0.2948], ["Ga", "4i", 0.3413, 0, 0.1855], ["O", "4i", 0.1642, 0, 0.6092], ["O", "4i", 0.1733, 0, 0.0635], ["O", "4i", 0.4963, 0, 0.7562]], "relaxed_in": "r²SCAN", "starting_structure": "a measured one from the Crystallography Open Database"}, "ground_state": {"method": "r²SCAN", "program": "our DFT code", "energy_above_hull_meV_per_atom": 0, "magnetic_order": "none"}, "notes_on_the_results": {"notes": ["The defect's levels aren't settled, since at a charge of +4 the whole cell rearranged. Started from the same rearrangement, the perfect supercell gains nothing that matters in PBEsol, so the rearrangement is the defect's own, and reaches too far for this cell. The study goes on without counting those runs of the defect, so none of the numbers below is settled.", "VASP then relaxed the perfect cell and seven of the defect's structures in HSE06, on the same lattice. The perfect cell's atoms moved by up to 0.01 Å, which gained 0.03 eV, and the defect's structures were given the same moves beforehand. The valence-band top is the perfect cell's highest level, moved by r²SCAN's step from its k-point to the true top. The gap of 4.21 eV is HSE06's by our DFT code on r²SCAN's structure, plus the 0.03 eV by which relaxing widened it at the cell's k-point.", "As the Fermi level rises through the gap, the defect's charge goes from +4 to +2, then 0. (+4/+2) lies 1.88 eV above the valence-band top and 2.33 eV below the conduction-band bottom. It takes more than one electron at once (negative U), and there the charge +3 lies 1.26 eV higher. (+2/0) lies 2.51 eV above the valence-band top and 1.70 eV below the conduction-band bottom. It takes more than one electron at once (negative U), and there the charge +1 lies 0.12 eV higher.", "Counting from the valence-band top, the study from r²SCAN's energies, in HSE06's gap of 4.18 eV on r²SCAN's structure, has (+4/+2) at 1.84 eV; (+2/0) at 2.39 eV.", "At a charge of +4, it has 6 O at 1.99 Å, and 2 Ga atoms have moved 1.5 Å away from it. At a charge of +2, it has 4 O at 1.96 to 2.10 Å, and one O atom has moved 0.7 Å towards it. At a charge of 0, it has 2 O at 1.96 to 2.00 Å.", "The defect's own relaxation in HSE06 gained 0.09 eV at +5, 0.09 eV at +4, 0.09 eV at +3, 0.07 eV at +2, 0.04 eV at +1 and 0.04 eV at 0.", "At a charge of 0 the defect can capture a hole from the valence-band top, which frees 2.39 eV. Its luminescence isn't settled, since its levels aren't, so these numbers are only for information. The atoms then move, by 3.5 amu^½ Å in mass-weighted distance, and give 1.04 eV to phonons, so the emission peaks at 1.35 eV. Of that relaxation, 0.36 eV is the correction for the cell's size, mostly for the ions' polarisation beyond it. The motion and its forces are only those within the cell. By the forces that set off that motion, the phonons' mean energy is 53 meV, and so the Huang–Rhys factor is 20. That makes the band 0.55 eV wide at half its height in the cold, and 0.63 eV at 300 K. The two states' parabolas cross 0.44 eV up, which is the classical barrier to capture without light. Any error in HSE06's gap passes into these energies. This capture is at the level (+1/0), 2.39 eV above the valence-band top and 1.82 eV below the conduction-band bottom. That isn't among the levels above, since the state at a charge of +1 misses being stable by 0.12 eV where it comes nearest. In that state, with one unpaired electron and 66% of the atoms' spin on one Pt, it has 2 O at 1.98 Å.", "At a charge of +4 at least one starting structure didn't settle, or rearranged the whole cell, and is left out. Where Pt has a partly filled d or f shell, its levels are less sure, since its starting structures and spins come from semilocal functionals, and a hybrid too can misplace such a shell. No run was made at a negative charge, since the search stops where PBEsol shows no level of the defect's own for more electrons, so such a state isn't ruled out.", "These further numbers aren't settled. Another state at a charge of +4 isn't counted, since the whole cell rearranged before the hybrid's own relaxation. If it is counted, then by HSE06's own states, at +5, +4, +3, +2, +1 and 0, (+4/+2) lies 2.02 eV below the conduction-band bottom.", "No functional gave this defect settled charges or levels, so there are none to compare.", "Across a series of dopants between the atoms in this crystal, r²SCAN, HSE06 and DD-RSH-CAM mostly agree on the trend of the levels that all three give as values. Among 9 dopants, 30 pairs of those levels have the same charges and lie at least 5% of the gap apart in some functional, and all three put 28 of these pairs in the same order. That leaves out any level that one of them doesn't settle, on which they may agree less. On whether a dopant can turn positive, negative, both or neither anywhere in the gap, they agree for 9 of the 9 whose stable charges all three give."]}, "run_times": {"this_property": ["Our DFT code, r²SCAN single point (10 atoms, 96 k-points): 14 s on 4 vCPUs (Intel Xeon).", "Our DFT code, HSE06 single point with band energies (10 atoms, 72 k-points, bands at 5 k-points): 32 s on 16 vCPUs (Intel Xeon).", "Our DFT code, r²SCAN single point with band energies (10 atoms, 200 k-points, bands at 4 k-points): 5 s on 4 vCPUs (Intel Xeon).", "Our DFT code, r²SCAN DFPT Γ-point phonons, permittivity and Born charges with their ground state (10 atoms, 96 k-points, further k-points of its own for the field's response): 20 s on 16 vCPUs (Intel Xeon).", "pydefect, finite-size charge corrections, 46 runs: 2 to 4 s each on 4 vCPUs, summing to 1.9 min.", "Its runs, timed or not, include those on the perfect crystal, and the semilocal search for the defect's structures."]}}